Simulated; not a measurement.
{"property": "binding of a point defect to a dislocation", "host": "Si", "host_structure": "diamond-cubic", "dislocation": "perfect 60° dislocation", "burgers_vector": "1/2⟨110⟩, 3.85 Å long", "line": "⟨110⟩", "glide_plane": "{111}", "form": "glide set, with a 5/7 ring and its core atoms paired along the line (rings as seen along the line)", "defect": "Re in place of Si", "series": ["Substitutes for Si, and its vacancy, at the perfect 60° dislocation (glide set) in Si, by defect", "Re in place of Si at the dislocations of Si, by dislocation", "Substitutional Re at the perfect 60° dislocation (glide set) in diamond-cubic elements, by host"], "definition": "The defect's energy in the perfect crystal less that at its best place found at the core, each over the same cell without it, so that a positive value means attraction. The defect is defined by the atoms added and removed, and may take any shape. The main value has the Fermi level at the middle of each method's own gap, and on each side the charge that HSE06 makes stable there, among those found. The cores' own bands keep their filling.", "cell": "A periodic cell of 576 atoms, 15.4 Å long along the line, has two straight dislocations of opposite sign. Each lies 18 Å from the nearest other, and the cell was strained to cancel its mean stress, except along the line. They were begun undissociated, and the cell is too small for widely split partials. One dislocation takes the defect.", "method": "Plane-wave PAW DFT in our DFT code, at 0 K, with no vibrations or spin–orbit coupling. Every run has a cutoff of 330 eV (the middle of its fade, and below the program's default for many elements) and Gaussian smearing of 0.01 eV. r²SCAN relaxed the structures, at its own lattice. The values in HSE06 and a dielectric-dependent r²SCAN hybrid (8.5% exact exchange, which is 1/ε∞ in r²SCAN) are single points on those. Each supercell's energy follows our DFT code's search for lower electronic states, magnetic ones included. The reference is a perfect supercell of 576 atoms with the same length along the line. Forces are under 0.02 eV/Å, at the k-point (¼, ¼, ¼). Charged cells have Kumagai and Oba's correction, with r²SCAN's static permittivity (a mean of 11.7), and the two cells are aligned by the potential at the atoms farthest from the cores. A charge counts only where our own test finds its carriers bound to the defect, and not spread through the cell or along a core. A carrier that only a hybrid's own relaxation would trap is missed.", "search": "At the core the learned potential PET-MAD made 79 relaxations, from unlike sites and from random leaps. At each charge of the main search another learned potential relaxed 59 starts. DFT relaxed 15 structures: the lowest of those and some sites picked for their strain or bonding, and at other charges its own lowest and some with a bond opened. The perfect crystal was searched likewise, with 6 in DFT.", "known_errors": "This kind of calculation missed its small check against measurements. In Si, r²SCAN binds neutral O 44% and neutral B 90% more strongly than measured, and neutral Au 53% more weakly, though measurements average over sites. A weaker check of sites, mostly against images of nitride alloys, passed with 9 of 10: in eight cases in GaN, AlN and diamond (four from one experiment) r²SCAN puts the solute on the observed side of the core, as its size alone would, and in GaN it picks the dislocation that gathers more Al, but not the one that gathers more Mg. Binding energies in other hosts, and the charge levels, are unchecked. In 15 repeats, a cell with 1.8 times the atoms changed r²SCAN's binding by 0.025 eV (3%) on average, and by up to 0.08 eV (20%) for a charged dopant in GaAs. In 5, a longer line changed it by 0.016 eV (1%) on average. In 29 random cases, two searches from different seeds, one twice as wide and neither with exchanges of atoms, gave main values within 0.05 eV in 25. For a vacancy and an interstitial in SiC they differed by 0.6 and 0.7 eV (19 and 66%). In 6 cases the energy at some charge differed by over 0.1 eV, so the other charges and the levels are less sure. On 67 bindings in 14 semiconductors, r²SCAN in VASP differed by 0.024 eV (2%) on average, and at most by 0.18 eV (43%), for Cu in InP. That leaves out five in which VASP ended in another spin state, and those in which it gave no value. In 58 tests of r²SCAN, PBEsol and RPBE on small cells, these settings gave forces within 0.5% of those at 600 eV with the default cores.", "doubts": ["Some of these results are doubtful; see the notes after them."], "charge": {"at_the_core": -1, "in_the_perfect_crystal": -1}, "binding_energy_eV": {"r²SCAN": 0.91, "HSE06": 1.17, "dielectric-dependent r²SCAN hybrid": 0.96}, "agreement": "All find attraction. They span 0.26 eV, or 26% of their mean size.", "by_charge": {"+1": {"r²SCAN at the core": "8 Si at 2.26–2.78 Å, 0.0 μB, but not stable while the clean core is neutral, so the core itself may hold these carriers", "r²SCAN in the perfect crystal": "9 Si at 2.37–2.89 Å, 0.0 μB, and metastable, as freeing carriers to a band gains 1.17 eV"}, "0": {"r²SCAN at the core": "8 Si at 2.27–2.78 Å, 1.0 μB", "r²SCAN in the perfect crystal": "4 Si at 2.37 Å, 1.0 μB", "binding_eV": {"r²SCAN": 1.04, "HSE06": 1.16}}, "−1": {"r²SCAN at the core": "8 Si at 2.26–2.78 Å, 0.0 μB", "r²SCAN in the perfect crystal": "4 Si at 2.34 Å, 0.0 μB", "binding_eV": {"r²SCAN": 0.91, "HSE06": 1.17}}}, "charge_levels": {"about": "Transitions between the charges that count, in eV above the perfect crystal's valence edge, so with no shallow, hydrogen-like ones. HSE06 has only the charges that r²SCAN makes stable in or near its gap, at the core or in the crystal. The core's are given only within the window in which the clean core stays neutral, as judged by the clean array's bands and by opening a bond to trap two carriers.", "r²SCAN": {"crystal's_gap": 0.77, "in_the_perfect_crystal": {"0/−1": 0.21}, "window": [0.21, 0.34], "at_the_core": "none found", "binding_eV_with_the_Fermi_level_at_the_window's_ends": [1.04, 0.91]}, "HSE06": {"crystal's_gap": 1.15, "in_the_perfect_crystal": {"0/−1": 0.48}, "window": [0.23, 0.73], "at_the_core": {"0/−1": 0.47}, "binding_eV_with_the_Fermi_level_at_the_window's_ends": [1.16, 1.17]}}, "by_place": {"about": "r²SCAN's binding at each unlike place that it relaxed, with the charge 0 there and in the perfect crystal. It leaves out 3 where the defect didn't hold that charge or the other dislocation changed, which may be lower.", "columns": ["x from the core's middle (Å)", "y", "the clean site's volume (% over the crystal's)", "nearest atoms", "binding (eV)"], "rows": [[-1.5, 1.8, -7.7, "8 Si at 2.27–2.78 Å", 1.04], [-1.0, 1.1, 2.6, "7 Si at 2.35–2.77 Å", 0.9], [0.1, 0.3, 1.1, "6 Si at 2.37–2.58 Å", 0.84], [-1.2, 1.0, 2.6, "7 Si at 2.36–2.67 Å", 0.83], [-1.7, 3.4, -9.1, "5 Si at 2.32–2.70 Å", 0.53]]}, "structures_in_r²SCAN": {"about": "Of the main states. Atoms are given in Å from the guest, with z along the line, and at the core y normal to {111}. The crystal's nearest neighbours are 2.36 Å apart. A Löwdin charge depends on its basis, and suits only a comparison of the two places.", "clean_core": {"period_ang": 7.7, "in_7.70_ang_of_line": {"rings_of_3_4_5_or_7_atoms": {"5": 5, "7": 6}, "atoms_without_their_four_usual_neighbours": {}}, "shortest_and_longest_bonds_ang": {"Si–Si": [2.28, 2.54]}, "least_and_greatest_bond_angle_deg": [91, 138]}, "at_the_core": {"ang_from_the_core's_middle": 2.4, "side": "the extra half-plane's (compressed)", "clean_site's_Voronoi_volume_percent_over_the_crystal's": -7.7, "clean_site's_neighbours": {"Si": 4}, "electron's_potential_energy_at_the_clean_site_over_the_far_atoms'_eV": 0.44, "nearest_atoms": "8 Si at 2.26–2.78 Å", "ang_off_its_site": 1.22, "host_atoms_that_moved_over_0.3_bonds": 1, "Lowdin_charge_e": 0.04, "moment_added_to_the_cell_muB": 0.0, "charge_correction_eV": 0.06, "atoms": ["Re 0.00 0.00 0.00", "Si 1.13 -1.26 1.50", "Si -0.31 1.77 -1.58", "Si 0.75 -1.02 -2.14", "Si 2.14 1.28 0.01", "Si -0.48 1.22 2.17", "Si -2.37 0.70 -1.01", "Si -1.93 -1.63 -0.95", "Si -0.86 -2.38 1.15", "Si 0.57 0.88 -3.52", "Si -2.60 0.59 2.72", "Si -0.87 -2.50 -2.86", "Si 3.03 -1.50 -2.20", "Si -3.70 1.41 0.79", "Si 3.51 0.82 1.89", "Si -2.14 -1.74 2.99", "Si 3.37 -1.50 1.78", "Si 3.58 0.74 -1.83"]}, "in_the_perfect_crystal": {"nearest_atoms": "4 Si at 2.34 Å", "ang_off_its_site": 0.0, "host_atoms_that_moved_over_0.3_bonds": 0, "Lowdin_charge_e": 0.06, "moment_added_to_the_cell_muB": 0.0, "charge_correction_eV": 0.07, "atoms": ["Re 0.00 0.00 0.00", "Si 1.10 -0.78 1.91", "Si 1.10 -0.78 -1.91", "Si -2.21 -0.78 0.00", "Si 0.00 2.34 0.00", "Si 0.00 0.00 3.85", "Si 0.00 0.00 -3.85", "Si -2.23 -3.14 0.00", "Si 1.11 -3.14 -1.93", "Si 3.33 0.00 -1.93", "Si 1.11 -3.14 1.93", "Si 3.33 0.00 1.93", "Si 2.22 3.15 0.00", "Si -3.34 0.00 -1.92", "Si -3.34 0.00 1.92", "Si -1.11 3.15 -1.92", "Si -1.11 3.15 1.92"]}}, "notes_on_the_results": {"doubts": ["In r²SCAN the clean cell would itself take up charge at that Fermi level, so the neutral line isn't the true reference there."]}, "run_times": ["r²SCAN relaxation of the host alone in the dipole's cell, with a search for lower electronic states, in our DFT code (576 atoms): 521 s on 32 vCPUs (Intel Xeon).", "a search of a defect's sites and shapes, with the learned potential PET-MAD, 2 runs (576 atoms): 250 to 373 s each on 16 vCPUs (AMD EPYC, Intel Xeon).", "r²SCAN relaxation of the defect in the dipole's cell, with a search for lower electronic states, in our DFT code, 15 runs (576 atoms): 45 to 115 s each on one H100.", "relaxations with a learned potential, and not DFT, 6 runs (576 atoms): 4 to 11 s each on one shared H100.", "r²SCAN relaxation of the host after the guest has left, in the dipole's cell, with a search for lower electronic states, in our DFT code, 3 runs (576 atoms): 31 to 33 s each on one H100.", "HSE06 single point of the defect in the dipole's cell, with a search for lower electronic states, in our DFT code, 3 runs (576 atoms): 59 to 146 s each on one H100.", "HSE06 single point of the host alone in the dipole's cell, with a search for lower electronic states, in our DFT code (576 atoms): 46 s on one H200.", "r²SCAN relaxation of carriers that the clean core traps, in the dipole's cell, with a search for lower electronic states, in our DFT code, 2 runs (576 atoms): 480 to 506 s each on 32 vCPUs (AMD EPYC).", "dielectric-dependent r²SCAN hybrid single point of the defect in the dipole's cell, with a search for lower electronic states, in our DFT code (576 atoms): 80 s on one H100.", "dielectric-dependent r²SCAN hybrid single point of the host alone in the dipole's cell, with a search for lower electronic states, in our DFT code (576 atoms): 60 s on one H200.", "r²SCAN relaxation of the host alone in the perfect supercell, with a search for lower electronic states, in our DFT code (576 atoms): 321 s on 32 vCPUs (AMD EPYC).", "r²SCAN relaxation of the defect in the perfect supercell, with a search for lower electronic states, in our DFT code, 6 runs (576 atoms): 45 to 220 s each on one H100.", "HSE06 single point of the defect in the perfect supercell, with a search for lower electronic states, in our DFT code, 2 runs (576 atoms): 59 to 275 s each on one H100.", "HSE06 single point of the host alone in the perfect supercell, with a search for lower electronic states, in our DFT code (576 atoms): 47 s on one H100.", "dielectric-dependent r²SCAN hybrid single point of the defect in the perfect supercell, with a search for lower electronic states, in our DFT code (576 atoms): 73 s on one H100.", "dielectric-dependent r²SCAN hybrid single point of the host alone in the perfect supercell, with a search for lower electronic states, in our DFT code (576 atoms): 56 s on one H200."]}